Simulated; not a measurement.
{"formula": "Mg2SiSe4", "space_group": "Pnma", "property": "shifts of the vibrations at Γ with pressure", "method": {"name": "harmonic modes at Γ, from force constants by perturbation theory in r²SCAN, in cells with 2% less and more volume, with the shape and atoms relaxed", "program": "The DFT code, with our own scripts for the modes and their slopes", "known_error": "In our tests on 14 insulators without moments, half of 62 measured slopes, all under 10 cm⁻¹ per GPa, were met within 0.4, and nine in ten within 1.1."}, "notes": ["A Grüneisen parameter is −d ln ν/d ln V, and a slope is that times the frequency over the bulk modulus, both at zero pressure and 0 K.", "Under 50 cm⁻¹ neither a Grüneisen parameter nor a slope counts as a value, since a small error in the forces can change them much.", "In our tests, two codes' Grüneisen parameters differed by up to 0.15 for lines above 170 cm⁻¹, and mostly by up to 0.4 for those from 90 to 150, and none under 90 was compared. For a line near 90 cm⁻¹ that pressure softens fast, they were −5.9 and −4.4.", "Polar modes are taken at their transverse frequencies.", "The remaining notes are on the crystal's structure and ground state.", "The gap in r²SCAN is typically 20 to 30% too narrow, by our tests."], "structure": {"cell": {"a": 13.405, "b": 7.831, "c": 6.254}, "sites": [["Mg", "4a", 0, 0, 0], ["Mg", "4c", 0.2318, 0.25, 0.4939], ["Si", "4c", 0.4111, 0.25, 0.9045], ["Se", "4c", 0.0677, 0.25, 0.7431], ["Se", "4c", 0.4076, 0.25, 0.2646], ["Se", "8d", 0.1673, 0.5212, 0.2491]], "relaxed_in": "r²SCAN", "starting_structure": "a calculated one from the Materials Project"}, "values": {"highest_mode_slope_cm-1_per_GPa": 5.8, "highest_mode_gruneisen_parameter": 0.61, "least_gruneisen_parameter_of_modes_from_50_cm-1": 0.0, "modes": [{"frequency_cm-1": 45, "symmetry": "Au", "allowed_in": "neither Raman nor infrared", "gruneisen_parameter": null, "slope_cm-1_per_GPa": null, "kinetic_energy_and_motion": "Se 84%; shifts SiSe₄ groups"}, {"frequency_cm-1": 54, "symmetry": "B3u", "allowed_in": "infrared", "gruneisen_parameter": 1.4, "slope_cm-1_per_GPa": 1.6, "kinetic_energy_and_motion": "Se 80%; shifts SiSe₄ groups"}, {"frequency_cm-1": 62, "symmetry": "B3g", "allowed_in": "Raman", "gruneisen_parameter": 0.6, "slope_cm-1_per_GPa": 0.7, "kinetic_energy_and_motion": "Se 76%, Mg 20%"}, {"frequency_cm-1": 68, "symmetry": "Ag", "allowed_in": "Raman", "gruneisen_parameter": 1.1, "slope_cm-1_per_GPa": 1.5, "kinetic_energy_and_motion": "Se 81%; shifts SiSe₄ groups"}, {"frequency_cm-1": 68, "symmetry": "Au", "allowed_in": "neither Raman nor infrared", "gruneisen_parameter": 0.0, "slope_cm-1_per_GPa": 0.1, "kinetic_energy_and_motion": "Se 82%, Mg 18%; turns SiSe₄ groups"}, {"frequency_cm-1": 69, "symmetry": "B2u", "allowed_in": "infrared", "gruneisen_parameter": 0.0, "slope_cm-1_per_GPa": 0.0, "kinetic_energy_and_motion": "Se 79%, Mg 20%; turns SiSe₄ groups"}, {"frequency_cm-1": 82, "symmetry": "B1u", "allowed_in": "infrared", "gruneisen_parameter": 1.3, "slope_cm-1_per_GPa": 2.2, "kinetic_energy_and_motion": "Se 84%; shifts SiSe₄ groups"}, {"frequency_cm-1": 84, "symmetry": "B2g", "allowed_in": "Raman", "gruneisen_parameter": 1.2, "slope_cm-1_per_GPa": 2.1, "kinetic_energy_and_motion": "Se 86%; shifts SiSe₄ groups"}, {"frequency_cm-1": 84, "symmetry": "B1g", "allowed_in": "Raman", "gruneisen_parameter": 1.8, "slope_cm-1_per_GPa": 3.1, "kinetic_energy_and_motion": "Se 93%"}, {"frequency_cm-1": 87, "symmetry": "Ag", "allowed_in": "Raman", "gruneisen_parameter": 1.1, "slope_cm-1_per_GPa": 1.9, "kinetic_energy_and_motion": "Se 83%; shifts SiSe₄ groups"}, {"frequency_cm-1": 88, "symmetry": "B2u", "allowed_in": "infrared", "gruneisen_parameter": 0.3, "slope_cm-1_per_GPa": 0.6, "kinetic_energy_and_motion": "Se 74%, Mg 26%; turns SiSe₄ groups"}, {"frequency_cm-1": 91, "symmetry": "Au", "allowed_in": "neither Raman nor infrared", "gruneisen_parameter": 0.4, "slope_cm-1_per_GPa": 0.8, "kinetic_energy_and_motion": "Se 69%, Mg 27%"}, {"frequency_cm-1": 93, "symmetry": "B1u", "allowed_in": "infrared", "gruneisen_parameter": 0.2, "slope_cm-1_per_GPa": 0.5, "kinetic_energy_and_motion": "Se 77%, Mg 21%; turns SiSe₄ groups"}, {"frequency_cm-1": 96, "symmetry": "B2g", "allowed_in": "Raman", "gruneisen_parameter": 1.1, "slope_cm-1_per_GPa": 2.1, "kinetic_energy_and_motion": "Se 83%; shifts SiSe₄ groups"}, {"frequency_cm-1": 98, "symmetry": "B3g", "allowed_in": "Raman", "gruneisen_parameter": 1.3, "slope_cm-1_per_GPa": 2.6, "kinetic_energy_and_motion": "Se 94%; turns SiSe₄ groups"}, {"frequency_cm-1": 101, "symmetry": "B1g", "allowed_in": "Raman", "gruneisen_parameter": 1.0, "slope_cm-1_per_GPa": 2.0, "kinetic_energy_and_motion": "Se 93%"}, {"frequency_cm-1": 103, "symmetry": "B2u", "allowed_in": "infrared", "gruneisen_parameter": 0.5, "slope_cm-1_per_GPa": 1.0, "kinetic_energy_and_motion": "Se 66%, Mg 33%; bends SiSe₄ groups"}, {"frequency_cm-1": 107, "symmetry": "B3g", "allowed_in": "Raman", "gruneisen_parameter": 1.0, "slope_cm-1_per_GPa": 2.2, "kinetic_energy_and_motion": "Se 92%; turns SiSe₄ groups"}, {"frequency_cm-1": 109, "symmetry": "Ag", "allowed_in": "Raman", "gruneisen_parameter": 0.9, "slope_cm-1_per_GPa": 2.1, "kinetic_energy_and_motion": "Se 96%"}, {"frequency_cm-1": 111, "symmetry": "B2g", "allowed_in": "Raman", "gruneisen_parameter": 1.2, "slope_cm-1_per_GPa": 2.7, "kinetic_energy_and_motion": "Se 95%; turns SiSe₄ groups"}, {"frequency_cm-1": 113, "symmetry": "B3u", "allowed_in": "infrared", "gruneisen_parameter": 0.4, "slope_cm-1_per_GPa": 1.0, "kinetic_energy_and_motion": "Se 87%; turns SiSe₄ groups"}, {"frequency_cm-1": 114, "symmetry": "B1g", "allowed_in": "Raman", "gruneisen_parameter": 1.2, "slope_cm-1_per_GPa": 2.8, "kinetic_energy_and_motion": "Se 94%; turns SiSe₄ groups"}, {"frequency_cm-1": 119, "symmetry": "Ag", "allowed_in": "Raman", "gruneisen_parameter": 1.2, "slope_cm-1_per_GPa": 3.0, "kinetic_energy_and_motion": "Se 88%"}, {"frequency_cm-1": 119, "symmetry": "B1u", "allowed_in": "infrared", "gruneisen_parameter": 0.2, "slope_cm-1_per_GPa": 0.5, "kinetic_energy_and_motion": "Se 75%, Mg 18%; bends SiSe₄ groups"}, {"frequency_cm-1": 119, "symmetry": "Au", "allowed_in": "neither Raman nor infrared", "gruneisen_parameter": 1.2, "slope_cm-1_per_GPa": 2.9, "kinetic_energy_and_motion": "Se 83%"}, {"frequency_cm-1": 122, "symmetry": "B3u", "allowed_in": "infrared", "gruneisen_parameter": 0.6, "slope_cm-1_per_GPa": 1.6, "kinetic_energy_and_motion": "Se 71%, Mg 24%; bends SiSe₄ groups"}, {"frequency_cm-1": 125, "symmetry": "B3g", "allowed_in": "Raman", "gruneisen_parameter": 0.9, "slope_cm-1_per_GPa": 2.3, "kinetic_energy_and_motion": "Se 89%; bends SiSe₄ groups"}, {"frequency_cm-1": 125, "symmetry": "Au", "allowed_in": "neither Raman nor infrared", "gruneisen_parameter": 0.6, "slope_cm-1_per_GPa": 1.5, "kinetic_energy_and_motion": "Se 82%; bends SiSe₄ groups"}, {"frequency_cm-1": 126, "symmetry": "B1u", "allowed_in": "infrared", "gruneisen_parameter": 0.2, "slope_cm-1_per_GPa": 0.5, "kinetic_energy_and_motion": "Se 71%, Mg 22%; bends SiSe₄ groups"}, {"frequency_cm-1": 134, "symmetry": "B2g", "allowed_in": "Raman", "gruneisen_parameter": 1.2, "slope_cm-1_per_GPa": 3.3, "kinetic_energy_and_motion": "Se 95%; bends SiSe₄ groups"}, {"frequency_cm-1": 134, "symmetry": "B1g", "allowed_in": "Raman", "gruneisen_parameter": 1.2, "slope_cm-1_per_GPa": 3.4, "kinetic_energy_and_motion": "Se 98%; bends SiSe₄ groups"}, {"frequency_cm-1": 135, "symmetry": "B2u", "allowed_in": "infrared", "gruneisen_parameter": 0.3, "slope_cm-1_per_GPa": 0.8, "kinetic_energy_and_motion": "Se 88%; bends SiSe₄ groups"}, {"frequency_cm-1": 143, "symmetry": "Ag", "allowed_in": "Raman", "gruneisen_parameter": 0.2, "slope_cm-1_per_GPa": 0.5, "kinetic_energy_and_motion": "Se 75%, Mg 19%; bends SiSe₄ groups"}, {"frequency_cm-1": 145, "symmetry": "B2g", "allowed_in": "Raman", "gruneisen_parameter": 0.4, "slope_cm-1_per_GPa": 1.2, "kinetic_energy_and_motion": "Se 90%; bends SiSe₄ groups"}, {"frequency_cm-1": 146, "symmetry": "B3u", "allowed_in": "infrared", "gruneisen_parameter": 0.5, "slope_cm-1_per_GPa": 1.6, "kinetic_energy_and_motion": "Se 78%; bends SiSe₄ groups"}, {"frequency_cm-1": 153, "symmetry": "B1g", "allowed_in": "Raman", "gruneisen_parameter": 1.0, "slope_cm-1_per_GPa": 3.2, "kinetic_energy_and_motion": "Se 85%; bends SiSe₄ groups"}, {"frequency_cm-1": 161, "symmetry": "B3g", "allowed_in": "Raman", "gruneisen_parameter": 0.8, "slope_cm-1_per_GPa": 2.6, "kinetic_energy_and_motion": "Se 96%; bends SiSe₄ groups"}, {"frequency_cm-1": 162, "symmetry": "B1u", "allowed_in": "infrared", "gruneisen_parameter": 1.1, "slope_cm-1_per_GPa": 3.8, "kinetic_energy_and_motion": "Se 71%, Mg 24%; bends SiSe₄ groups"}, {"frequency_cm-1": 168, "symmetry": "B3u", "allowed_in": "infrared", "gruneisen_parameter": 1.1, "slope_cm-1_per_GPa": 3.8, "kinetic_energy_and_motion": "Se 82%; bends SiSe₄ groups"}, {"frequency_cm-1": 171, "symmetry": "Ag", "allowed_in": "Raman", "gruneisen_parameter": 0.98, "slope_cm-1_per_GPa": 3.5, "kinetic_energy_and_motion": "Se 72%, Mg 23%; bends SiSe₄ groups"}, {"frequency_cm-1": 188, "symmetry": "B2u", "allowed_in": "infrared", "gruneisen_parameter": 2.98, "slope_cm-1_per_GPa": 11.5, "kinetic_energy_and_motion": "Mg 75%, Se 25%; stretches Mg–Se"}, {"frequency_cm-1": 190, "symmetry": "Au", "allowed_in": "neither Raman nor infrared", "gruneisen_parameter": 2.73, "slope_cm-1_per_GPa": 10.7, "kinetic_energy_and_motion": "Mg 69%, Se 30%; stretches Mg–Se"}, {"frequency_cm-1": 193, "symmetry": "B3u", "allowed_in": "infrared", "gruneisen_parameter": 1.66, "slope_cm-1_per_GPa": 6.6, "kinetic_energy_and_motion": "Mg 60%, Se 39%; stretches Mg–Se"}, {"frequency_cm-1": 194, "symmetry": "B3g", "allowed_in": "Raman", "gruneisen_parameter": 3.28, "slope_cm-1_per_GPa": 13.1, "kinetic_energy_and_motion": "Mg 64%, Se 36%; stretches Mg–Se"}, {"frequency_cm-1": 195, "symmetry": "B2g", "allowed_in": "Raman", "gruneisen_parameter": 0.85, "slope_cm-1_per_GPa": 3.5, "kinetic_energy_and_motion": "Se 92%; bends SiSe₄ groups"}, {"frequency_cm-1": 200, "symmetry": "B1g", "allowed_in": "Raman", "gruneisen_parameter": 2.55, "slope_cm-1_per_GPa": 10.5, "kinetic_energy_and_motion": "Mg 80%, Se 19%; stretches Mg–Se"}, {"frequency_cm-1": 200, "symmetry": "B2u", "allowed_in": "infrared", "gruneisen_parameter": 2.69, "slope_cm-1_per_GPa": 11.1, "kinetic_energy_and_motion": "Mg 61%, Se 38%; stretches Mg–Se"}, {"frequency_cm-1": 201, "symmetry": "Au", "allowed_in": "neither Raman nor infrared", "gruneisen_parameter": 2.51, "slope_cm-1_per_GPa": 10.4, "kinetic_energy_and_motion": "Mg 72%, Se 28%; stretches Mg–Se"}, {"frequency_cm-1": 203, "symmetry": "B1u", "allowed_in": "infrared", "gruneisen_parameter": 1.16, "slope_cm-1_per_GPa": 4.8, "kinetic_energy_and_motion": "Mg 56%, Se 43%; stretches Mg–Se"}, {"frequency_cm-1": 212, "symmetry": "B2u", "allowed_in": "infrared", "gruneisen_parameter": 2.15, "slope_cm-1_per_GPa": 9.4, "kinetic_energy_and_motion": "Mg 78%, Se 22%; stretches Mg–Se"}, {"frequency_cm-1": 212, "symmetry": "Ag", "allowed_in": "Raman", "gruneisen_parameter": 2.33, "slope_cm-1_per_GPa": 10.2, "kinetic_energy_and_motion": "Mg 64%, Se 35%; stretches Mg–Se"}, {"frequency_cm-1": 213, "symmetry": "B1u", "allowed_in": "infrared", "gruneisen_parameter": 1.63, "slope_cm-1_per_GPa": 7.2, "kinetic_energy_and_motion": "Se 54%, Mg 45%; stretches Mg–Se"}, {"frequency_cm-1": 215, "symmetry": "B2g", "allowed_in": "Raman", "gruneisen_parameter": 2.23, "slope_cm-1_per_GPa": 9.9, "kinetic_energy_and_motion": "Mg 63%, Se 37%; stretches Mg–Se"}, {"frequency_cm-1": 217, "symmetry": "B1u", "allowed_in": "infrared", "gruneisen_parameter": 2.25, "slope_cm-1_per_GPa": 10.1, "kinetic_energy_and_motion": "Mg 68%, Se 32%; stretches Mg–Se"}, {"frequency_cm-1": 217, "symmetry": "B3u", "allowed_in": "infrared", "gruneisen_parameter": 1.85, "slope_cm-1_per_GPa": 8.3, "kinetic_energy_and_motion": "Mg 62%, Se 37%; stretches Mg–Se"}, {"frequency_cm-1": 219, "symmetry": "Au", "allowed_in": "neither Raman nor infrared", "gruneisen_parameter": 1.91, "slope_cm-1_per_GPa": 8.7, "kinetic_energy_and_motion": "Mg 81%, Se 17%; stretches Mg–Se"}, {"frequency_cm-1": 224, "symmetry": "B2g", "allowed_in": "Raman", "gruneisen_parameter": 0.94, "slope_cm-1_per_GPa": 4.3, "kinetic_energy_and_motion": "Se 78%, Mg 22%; stretches Si–Se symmetrically"}, {"frequency_cm-1": 225, "symmetry": "Ag", "allowed_in": "Raman", "gruneisen_parameter": 1.43, "slope_cm-1_per_GPa": 6.7, "kinetic_energy_and_motion": "Se 69%, Mg 31%; stretches Si–Se symmetrically"}, {"frequency_cm-1": 229, "symmetry": "B3u", "allowed_in": "infrared", "gruneisen_parameter": 1.58, "slope_cm-1_per_GPa": 7.5, "kinetic_energy_and_motion": "Mg 51%, Se 49%; stretches Mg–Se"}, {"frequency_cm-1": 232, "symmetry": "B1u", "allowed_in": "infrared", "gruneisen_parameter": 1.78, "slope_cm-1_per_GPa": 8.6, "kinetic_energy_and_motion": "Mg 64%, Se 31%; stretches Mg–Se"}, {"frequency_cm-1": 234, "symmetry": "Ag", "allowed_in": "Raman", "gruneisen_parameter": 1.61, "slope_cm-1_per_GPa": 7.8, "kinetic_energy_and_motion": "Se 67%, Mg 32%; stretches Mg–Se"}, {"frequency_cm-1": 245, "symmetry": "B3u", "allowed_in": "infrared", "gruneisen_parameter": 1.52, "slope_cm-1_per_GPa": 7.7, "kinetic_energy_and_motion": "Mg 71%, Se 26%; stretches Mg–Se"}, {"frequency_cm-1": 250, "symmetry": "B1u", "allowed_in": "infrared", "gruneisen_parameter": 1.83, "slope_cm-1_per_GPa": 9.5, "kinetic_energy_and_motion": "Mg 54%, Se 44%; stretches Mg–Se"}, {"frequency_cm-1": 250, "symmetry": "B3u", "allowed_in": "infrared", "gruneisen_parameter": 1.9, "slope_cm-1_per_GPa": 9.8, "kinetic_energy_and_motion": "Mg 62%, Se 37%; stretches Mg–Se"}, {"frequency_cm-1": 255, "symmetry": "B2u", "allowed_in": "infrared", "gruneisen_parameter": 1.63, "slope_cm-1_per_GPa": 8.6, "kinetic_energy_and_motion": "Mg 88%; stretches Mg–Se"}, {"frequency_cm-1": 256, "symmetry": "Au", "allowed_in": "neither Raman nor infrared", "gruneisen_parameter": 1.59, "slope_cm-1_per_GPa": 8.4, "kinetic_energy_and_motion": "Mg 89%; stretches Mg–Se"}, {"frequency_cm-1": 279, "symmetry": "B2g", "allowed_in": "Raman", "gruneisen_parameter": 1.24, "slope_cm-1_per_GPa": 7.2, "kinetic_energy_and_motion": "Mg 86%; stretches Mg–Se"}, {"frequency_cm-1": 287, "symmetry": "B3u", "allowed_in": "infrared", "gruneisen_parameter": 1.27, "slope_cm-1_per_GPa": 7.5, "kinetic_energy_and_motion": "Mg 92%; stretches Mg–Se"}, {"frequency_cm-1": 298, "symmetry": "B1u", "allowed_in": "infrared", "gruneisen_parameter": 1.24, "slope_cm-1_per_GPa": 7.6, "kinetic_energy_and_motion": "Mg 94%; stretches Mg–Se"}, {"frequency_cm-1": 390, "symmetry": "B3g", "allowed_in": "Raman", "gruneisen_parameter": 0.46, "slope_cm-1_per_GPa": 3.7, "kinetic_energy_and_motion": "Si 82%, Se 18%; stretches Si–Se antisymmetrically"}, {"frequency_cm-1": 391, "symmetry": "B2u", "allowed_in": "infrared", "gruneisen_parameter": 0.45, "slope_cm-1_per_GPa": 3.6, "kinetic_energy_and_motion": "Si 80%, Se 18%; stretches Si–Se antisymmetrically"}, {"frequency_cm-1": 394, "symmetry": "Ag", "allowed_in": "Raman", "gruneisen_parameter": 0.52, "slope_cm-1_per_GPa": 4.2, "kinetic_energy_and_motion": "Si 83%, Se 17%; stretches Si–Se antisymmetrically"}, {"frequency_cm-1": 398, "symmetry": "B2g", "allowed_in": "Raman", "gruneisen_parameter": 0.51, "slope_cm-1_per_GPa": 4.2, "kinetic_energy_and_motion": "Si 82%, Se 17%; stretches Si–Se antisymmetrically"}, {"frequency_cm-1": 404, "symmetry": "B1g", "allowed_in": "Raman", "gruneisen_parameter": 0.41, "slope_cm-1_per_GPa": 3.4, "kinetic_energy_and_motion": "Si 80%, Se 17%; stretches Si–Se antisymmetrically"}, {"frequency_cm-1": 415, "symmetry": "Au", "allowed_in": "neither Raman nor infrared", "gruneisen_parameter": 0.42, "slope_cm-1_per_GPa": 3.6, "kinetic_energy_and_motion": "Si 76%, Se 16%; stretches Si–Se antisymmetrically"}, {"frequency_cm-1": 420, "symmetry": "B3u", "allowed_in": "infrared", "gruneisen_parameter": 0.49, "slope_cm-1_per_GPa": 4.2, "kinetic_energy_and_motion": "Si 76%, Se 16%; stretches Si–Se antisymmetrically"}, {"frequency_cm-1": 435, "symmetry": "B1u", "allowed_in": "infrared", "gruneisen_parameter": 0.51, "slope_cm-1_per_GPa": 4.5, "kinetic_energy_and_motion": "Si 77%, Se 17%; stretches Si–Se antisymmetrically"}, {"frequency_cm-1": 438, "symmetry": "Ag", "allowed_in": "Raman", "gruneisen_parameter": 0.64, "slope_cm-1_per_GPa": 5.8, "kinetic_energy_and_motion": "Si 85%; stretches Si–Se antisymmetrically"}, {"frequency_cm-1": 446, "symmetry": "B2g", "allowed_in": "Raman", "gruneisen_parameter": 0.62, "slope_cm-1_per_GPa": 5.7, "kinetic_energy_and_motion": "Si 85%; stretches Si–Se antisymmetrically"}, {"frequency_cm-1": 447, "symmetry": "B1u", "allowed_in": "infrared", "gruneisen_parameter": 0.61, "slope_cm-1_per_GPa": 5.7, "kinetic_energy_and_motion": "Si 83%; stretches Si–Se antisymmetrically"}, {"frequency_cm-1": 466, "symmetry": "B3u", "allowed_in": "infrared", "gruneisen_parameter": 0.61, "slope_cm-1_per_GPa": 5.8, "kinetic_energy_and_motion": "Si 83%; stretches Si–Se antisymmetrically"}], "bulk_modulus_GPa": 48, "percent_change_of_axes_for_1_percent_of_volume": {"a": 0.38, "b": 0.4, "c": 0.22}}, "ground_state": {"method": "r²SCAN", "program": "dft", "energy_above_hull_meV_per_atom": 0, "magnetic_order": "none"}, "notes_on_the_results": {"notes": ["A separate calculation of its harmonic spectrum, by frozen waves, found no imaginary mode at its own wavevectors."]}, "run_times": {"this_property": ["r²SCAN relaxation in a fixed cell, 6 runs (28 atoms, 72 k-points): from 21 s (1 step) to 66 s (6 steps) on 16 vCPUs (AMD EPYC), summing to 4.5 min.", "r²SCAN DFPT Γ-point phonons with their ground state, 3 runs (28 atoms, 24 k-points): 93 s to 3.3 min each on 16 vCPUs, summing to 7.8 min.", "Together these used 3.3 vCPU-hours."]}}